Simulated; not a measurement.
{"formula": "Tl2PbNpF8", "space_group": "I-4m2", "property": "magnetic ground state among collinear orders", "method": {"name": "r²SCAN", "program": "dft", "known_error": "On compounds of Ce, Yb and the actinides in our tests, it told rightly whether a magnet has a net moment or is an antiferromagnet in 29 of 41, and gave moments to 30 of 43 that have no magnetic order."}, "notes": ["The moments are spins alone, and a site's is that within a sphere whose radius is about 0.4 of its atom's shortest bond.", "The values with spin–orbit coupling rest on a further run, with no atom moved and the spins started along c. All the others leave it out. A small change in an actinide's spin doesn't show that the coupling matters little.", "A partly filled 5f shell has several states in r²SCAN, and a calculation can end in one that is up to 0.1 eV per atom above the lowest, with another gap and another ranking of the magnetic orders.", "The moments on neptunium are the spins alone, without the orbital moment, which opposes the spin and is usually as large or larger. The real moments on neptunium, and their order, may be quite different, or they may vanish.", "r²SCAN puts the filled 5f levels of neptunium too high and the empty ones too low, so the real gap may be much wider than r²SCAN's, as it was by 1.5 to 2 eV in our tests of three dioxides.", "With spin–orbit coupling a gap in r²SCAN is usually too narrow, so it needn't be nearer the real one than the gap without."], "caution": "Some of these results are doubtful; see the notes after them.", "structure": {"cell": {"a": 6.164, "c": 11.377}, "sites": [["Tl", "2a", 0, 0, 0], ["Tl", "2c", 0, 0.5, 0.25], ["Pb", "2b", 0, 0, 0.5], ["Np", "2d", 0, 0.5, 0.75], ["F", "16j", 0.2032, 0.2748, 0.6337]], "relaxed_in": "r²SCAN", "starting_structure": "a calculated one from the Alexandria database"}, "values": {"magnetic_order": "ferromagnetic", "kind_of_order_is_decided_in_this_method": false, "net_moment_μB_per_formula_unit": 3.0, "magnetisation_T": 0.16, "site_moments_μB": {"Np": 2.65}, "with_spin_orbit": {"sizes_of_spin_moments_μB": {"Np": 2.53}, "net_spin_moment_μB_per_formula_unit": 2.88}, "without_it_on_the_same_k_points": {"sizes_of_spin_moments_μB": {"Np": 2.65}, "net_spin_moment_μB_per_formula_unit": 3.0}, "list_of_orders": [{"order": "spins opposed in none of the Np–Np pairs at 6.16 Å and all at 7.17 Å", "energy_meV_per_magnetic_atom": -0.2}, {"order": "parallel spins", "energy_meV_per_magnetic_atom": 0}, {"order": "spins opposed in all of the Np–Np pairs at 6.16 Å and half at 7.17 Å", "energy_meV_per_magnetic_atom": 0.0}, {"order": "spins opposed in half of the Np–Np pairs at 6.16 Å and half at 7.17 Å", "energy_meV_per_magnetic_atom": 0.1}]}, "ground_state": {"method": "r²SCAN", "program": "dft", "energy_above_hull_meV_per_atom": 20}, "notes_on_the_results": {"notes": ["By their coarse meshes of k-points, the list's energies can be several meV off.", "The lowest orders that were compared lie within 1 meV per magnetic atom of each other, so in this method the crystal would order only below about 10 K, if at all, unless other pairs of spins couple more strongly.", "The magnetic order is undecided, since the lowest states are too close to rank with confidence. One of them has opposed spins and no net moment, and the values are for another.", "This is the lowest state found from five collinear starts. The list's distances and energies, per Np, are from rougher runs with fewer k-points, on the structure relaxed from parallel spins. With the full k-points, and relaxed only where that promised a gain, the best other state lies within 0.1 meV per Np of it. The gap depends on the order: in r²SCAN and on the same k-points, another state, with opposed spins and no net moment, has a gap that is 0.11 eV wider. The list leaves out the state without moments, which lies at +2814."]}}